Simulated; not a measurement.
{"formula": "LaCeAg2Sb4", "space_group": "P4mm", "property": "Mössbauer parameters", "of": {"nucleus": "121Sb"}, "method": {"name": "r²SCAN+rVV10", "program": "dft", "known_error": "These runs use the DFT code's usual PAW data, as the ground state did."}, "notes": ["The parameters are for atoms at rest. Velocities are for the γ ray of 37.13 keV. The coupling is eQVzz, for the ground level's tabulated quadrupole moment Q of −543 mb (Stone, IAEA, INDC(NDS)-0833, 2021). A site's number counts its element's sites in the structure's order.", "The hyperfine field rests on the calculated magnetic order, leaves out its orbital and dipolar parts, and isn't given as a value. At Sb in Pd₂MnSb it was 15% too large (Phys. Rev. C 13, OSTI 7362589).", "Spin–orbit coupling is left out, which can move the gradients at and beside Ce and Sb. In our tests it moved some heavy elements' by next to nothing, and Bi's in Bi₂Se₃ by over half.", "The gradients are those of the magnetic state, whose order, uneven filling of the orbitals or slight distortion can give a site a gradient or an asymmetry that the structure's symmetry forbids.", "The remaining notes are on the crystal's structure and ground state.", "r²SCAN leaves the 4f electron of trivalent Ce at the Fermi level, which can make an insulator a metal. A partly filled 4f shell has several states in r²SCAN, and a calculation can end in one that is up to 0.1 eV per atom above the lowest.", "r²SCAN+rVV10 can give a metal moments that are too large, or that the real one lacks, and can choose the wrong order."], "caution": "The crystal's structure or ground state is in some doubt; see the notes after the results.", "values": {"sites": {"Sb1": {"isomer_shift_mm_per_s": 0.85, "quadrupole_coupling_mm_per_s": -6.23, "Vzz_1e21_V_per_m2": 14.2, "asymmetry": 0, "Vzz_axis": "along c", "contact_hyperfine_field_T": null}, "Sb2": {"isomer_shift_mm_per_s": 1.0, "quadrupole_coupling_mm_per_s": -6.03, "Vzz_1e21_V_per_m2": 13.8, "asymmetry": 0, "Vzz_axis": "along c", "contact_hyperfine_field_T": null}, "Sb3": {"isomer_shift_mm_per_s": -1.0, "quadrupole_coupling_mm_per_s": 18.99, "Vzz_1e21_V_per_m2": -43.3, "asymmetry": 0.05, "Vzz_axis": "along c", "contact_hyperfine_field_T": null}}, "mean_isomer_shift_mm_per_s": -0.03}, "structure": {"cell": {"a": 4.382, "c": 10.779}, "sites": [["La", "1a", 0, 0, 0], ["Ce", "1b", 0.5, 0.5, 0.4747], ["Ag", "2c", 0.5, 0, 0.7333], ["Sb", "1a", 0, 0, 0.5604], ["Sb", "1b", 0.5, 0.5, 0.9038], ["Sb", "2c", 0.5, 0, 0.2413]], "relaxed_in": "r²SCAN+rVV10", "starting_structure": "a calculated one from the Open Quantum Materials Database"}, "ground_state": {"method": "r²SCAN+rVV10", "program": "dft", "energy_above_hull_meV_per_atom": 0, "magnetic_order": "ferromagnetic", "kind_of_order_is_decided_in_this_method": false}, "notes_on_the_results": {"notes": ["At Sb1 the calculation gives a contact hyperfine field of −5.8 T, counted as positive along the crystal's net spin moment.", "At Sb2 the calculation gives a contact hyperfine field of −0.5 T, counted as positive along the crystal's net spin moment.", "At Sb3 the calculation gives a contact hyperfine field of −7.2 T, counted as positive along the crystal's net spin moment.", "The isomer shift is against InSb, from the density at the nucleus by a straight line that is fitted to the measured shifts of 16 sites. How well it ranks similar crystals hasn't been tested.", "The remaining notes are on the crystal's structure and ground state.", "The magnetic order is undecided, since the lowest states are too close to rank with confidence.", "The magnetic order is in doubt, since the runs that ranked the orders may have filled the orbitals differently."]}, "run_times": {"this_property": ["r²SCAN+rVV10 single point with electric field gradients (8 atoms, 1,960 k-points, spin-polarised): 2.0 min on 16 vCPUs (Intel Xeon).", "r²SCAN+rVV10 single point with electric field gradients on a coarser k-mesh as a check, 3 runs (8 atoms, 968 k-points, spin-polarised): 4.6 to 7.6 min each on 4 vCPUs (Intel Xeon), summing to 18 min.", "r²SCAN+rVV10 search for the lowest filling of the orbitals with electric field gradients on a coarser k-mesh as a check (8 atoms, 968 k-points, spin-polarised): 15 min on 4 vCPUs (Intel Xeon).", "Together these used 2.7 vCPU-hours."]}}